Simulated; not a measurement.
{"formula": "Sc2Pd6Ga", "space_group": "R-3m", "property": "optical response and colour of a metal", "method": {"name": "r²SCAN", "program": "dft", "known_error": "In our tests on 21 metals, its reflectance near 633 nm missed the measured one by 4 percentage points in the median, but by 19 to 28 in copper, TiN and AuAl₂, and in an earlier test by 38 in VN."}, "notes": ["The spectrum is that of independent particles, without local fields or spin–orbit coupling. The free electrons' damping isn't calculated, but taken as 0.1 eV. The transitions between bands are smeared by 0.1 eV, and their lifetimes, which would smooth peaks and dips, are left out.", "A reflectance is a flat surface's at normal incidence, and the colour is that of its mirror reflection in daylight. They and ε are means over polarisations. The film is free-standing and has that mean ε, and the sunlight is AM1.5G. The sphere is far smaller than the wavelength, and a value for a range is a mean over photon energy.", "The lowest plasmon is taken as the first energy at which ε₁ rises through zero with an ε₂ under 2, or under 5 if that zero is sharp. The strongest peak of energy loss can lie far higher. Over 8 eV ε₁ often grazes zero, so the plasmon can be many eV wide, and another zero could have counted. Its energy hasn't been tested against measurement."], "values": {"unscreened_plasma_energy_of_free_electrons_eV": 4.55, "least_unscreened_plasma_energy_over_polarisations_eV": 3.51, "polarisation_of_plasmon_and_onset": "along c", "lowest_plasmon_eV": 8.67, "interband_onset_eV": null, "reflectance_percent": {"450 nm": 59, "550 nm": 58, "633 nm": 59, "650 nm": 58}, "permittivity_at_633_nm": {"ε1": 0.92, "ε2": 28}, "interband_ε2": {"0.5 eV": 34, "0.75 eV": 28, "1 eV": 19, "1.25 eV": 23, "1.5 eV": 26, "2 eV": 27, "3 eV": 14, "5 eV": 6.1}, "colour_CIELAB": {"L*": 81, "a*": 1, "b*": 0, "C*": 1}, "sunlight_absorbed_by_an_opaque_piece_percent": 40, "daylight_through_a_10_nm_film_percent": 18, "width_of_hyperbolic_range_eV": 0.0, "absorption_of_a_small_sphere_in_water_um2_per_um3": {"400 to 700 nm": 13, "700 to 1350 nm": 4.9}, "mean_interband_ε2_from_800_to_2500_nm": 24}, "structure": {"cell": {"a": 5.528, "c": 17.157}, "sites": [["Sc", "6c", 0, 0, 0.2767], ["Pd", "18h", 0.1627, 0.8373, 0.5649], ["Ga", "3a", 0, 0, 0]], "relaxed_in": "r²SCAN", "starting_structure": "a guess, made by putting other elements into a known structure and scaling its cell"}, "ground_state": {"method": "r²SCAN", "program": "dft", "energy_above_hull_meV_per_atom": 134, "magnetic_order": "none"}, "notes_on_the_results": {"notes": ["The free electrons' plasma energy is 4.55 eV (3.5 across c and 6.1 along c). The plasmon is given for light polarised along c, where the crystal conducts best. That polarisation's ε₁ first rises through zero at 1.58 eV, but with an ε₂ of 19 that is too damped to count as a plasmon. The lowest zero that is sharp, or has little loss, is the plasmon at 8.67 eV.", "Up to 8 eV, the mean ε₂ of the transitions between bands has a local peak of 28 at 1.9 eV. For light polarised along c, the ε₂ of the transitions between bands is already over 1 at 0.3 eV, the lowest energy that is looked at, so no onset is given. A clear window, in which it stays under 1 just above the plasmon, is looked for only where the plasmon lies under 5 eV.", "At 633 nm, by axis, ε is 4.0 + 29i across c and −5.2 + 26i along c. Depending on the polarisation, it reflects 57% across c and 62% along c, a contrast of 4 points by the unrounded values.", "The absorption of a small sphere of it in water has no strong, clear peak between 0.5 and 5 eV, but rises to 85 μm² per μm³ by 5 eV. The sphere's plasmon needs ε₁ near −3.5 and a small ε₂.", "From 0.68 eV to 1.57 eV, ε₁ is negative for one polarisation and positive for another, and that is the widest of several such stretches. But to count as hyperbolic it has to be larger in size than ε₂ in both, and no such range is 0.05 eV wide. Within that stretch it comes nearest at 1.16 eV, where ε is 15 + 26i across c and −18 + 13i along c."]}, "run_times": {"this_property": ["r²SCAN single point with independent-particle optics (9 atoms, 448 k-points, 158 bands, k·p interpolation between the k-points): 2.2 min on 4 vCPUs (AMD EPYC)."]}}